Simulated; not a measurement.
{"formula": "KSrF3", "space_group": "Pnma", "property": "band gap", "method": {"name": "HSE06, without phonons or spin–orbit coupling, but for the values that name the coupling", "program": "dft"}, "structure": {"cell": {"a": 6.573, "b": 9.043, "c": 6.351}, "sites": [["K", "4c", 0.0546, 0.25, 0.4804], ["Sr", "4a", 0, 0, 0], ["F", "4c", 0.443, 0.25, 0.6203], ["F", "8d", 0.2041, 0.5655, 0.701]], "relaxed_in": "r²SCAN", "starting_structure": "a guess, made by putting other elements into another crystal's structure, and relaxing or resizing it with learned potentials"}, "values": {"band_gap_eV": 8.47, "gap_type": "direct", "valence_top_at": "Γ", "conduction_bottom_at": "Γ", "least_direct_gap_eV": 8.47, "band_gap_with_spin_orbit_eV": 8.45}, "ground_state": {"method": "r²SCAN", "program": "dft", "energy_above_hull_meV_per_atom": 63, "band_gap_eV": 7.14, "magnetic_order": "none"}, "notes_on_the_results": {"notes": ["The gap with spin–orbit coupling is HSE06's, less the 0.02 eV that the coupling takes from the gap in r²SCAN on this structure."], "on_the_method": {"known_error": "In our tests on 19 halides to which it gave over 6 eV, HSE06 was 2 eV narrower than the measured gap on average."}}, "run_times": {"this_property": ["HSE06 single point with band energies (20 atoms, 18 k-points, bands at 9 k-points): 9 s on 16 vCPUs (AMD EPYC).", "r²SCAN+SOC single point with band energies (20 atoms, 24 k-points, with a search for the band edges over many further k-points): 13 s on 16 vCPUs (Intel Xeon).", "Together these used 5.9 vCPU-minutes.", "Of these, the runs added for a study of the band edges with spin–orbit coupling (methods run: r²SCAN+SOC) used 3.5 vCPU-minutes.", "A calculation may also rest on runs that weren't added for it."]}}